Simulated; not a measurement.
{"material": "amorphous SiO₂/largely crystalline HfO₂ with an oxide layer of 50% Al and 50% La", "family": "dipole layers between amorphous silica and largely crystalline hafnia", "design": {"dopant": "Al", "codopant": "La", "share": 50}, "added_cations_1e14_per_cm2": {"Al": 3.63, "La": 3.63}, "method": "Learned potentials made this structure. NEP89 quenched the two films, and PET-MAD relaxed them, and then, with every mass set to 25 u, melted the middle of the stack at 5000 K, held it at 3200 K for 4.5 ps, cooled it to 1400 K in 9 ps and then to 100 K, and relaxed it. r²SCAN at 500 eV (PAW, Γ point, dipole correction) then relaxed it for up to 12 steps, towards 0.12 eV/Å. Atoms tagged 0 stayed where the potentials put them, and those tagged 2 moved as one body. The undoped stacks' and crystalline oxides' values were calculated beforehand in the DFT code, with the same PAW files. A threshold shift is the vacuum step of a blank, which is the same stack with a layer of HfO₂, less this stack's.", "check_against_measurements": "This method missed its check: for six elements, differences between mean shifts were 0.32 V off, where 0.25 was allowed and predicting no change gives 0.44. That supports a large change's direction, and not its size. The other quantities are unchecked. Measured with Al alone, in other stacks: +40 mV for each 10¹⁴/cm² (Suarez-Segovia et al., IEEE Electron Device Letters), and +0.12 V for 0.56 nm of its oxide (Zheng et al., IEEE Transactions on Electron Devices, 2022).", "limits": "There is no silicon channel, gate metal or fixed charge, and the layer was put at the interface by hand. The potentials have no explicit long-range electrostatics. PET-MAD's energies favour large dipoles more than r²SCAN's do, so it probably exaggerates differences between layers. The slab's free faces can set its gap. The melt's height is fixed by an assumed volume for each oxide, which the added thickness mostly repeats.", "note": "This is one small glass. Its step scatters from glass to glass by 0.6 to 1.2 V, depending on the layer, so only the mean of many is a prediction. A state's shares are as the DFT code divides it among the atoms, and another division would give other shares.", "zero_of_the_shifts": "The blank only adds HfO₂ to HfO₂, which should shift nothing, yet its vacuum step lies 0.26 ± 0.05 V from that of the stack with no layer, for an unknown cause. So the zero of these shifts is unsure by about that much, and those from the blank were mostly more negative than the measured ones.", "threshold_shift_of_all_cells_V": {"mean": -0.405, "standard_error": 0.08, "cells": 128, "mean_from_the_stack_with_no_layer": -0.14}, "r2SCAN": {"vacuum_step_hafnia_less_silica_eV": -1.728, "slab_gap_eV": 4.036, "highest_filled_state_shares": {"Si": 0.0, "O": 0.93, "Hf": 0.01, "Al": 0.0, "La": 0.06}, "lowest_empty_state_shares": {"Si": 0.0, "O": 0.39, "Hf": 0.6, "Al": 0.0, "La": 0.0}, "threshold_shift_V": -0.138, "largest_force_left_eV_per_angstrom": 0.089, "dopants": {"Al": {"effective_coordination_number": 4.08, "oxygen_bond_angstrom": 1.781, "share_of_its_oxygens_on_Si": 0.5, "share_of_its_oxygens_on_Hf": 0.5}, "La": {"effective_coordination_number": 5.65, "oxygen_bond_angstrom": 2.472, "share_of_its_oxygens_on_Si": 0.45, "share_of_its_oxygens_on_Hf": 0.55}}, "Si_O_Si_bridges": 42, "oxygens_on_one_Si": 12, "O_O_bonds": 0}, "structure_from_the_learned_potentials": {"cell_angstrom": [10.5, 10.5, 29.0], "elements": "Si O O O O Si O Si O O O O O O O O Si O O O O Si Si O Si Si Si Si O O O O O O O O O Si O O O Si Si O O O Si O Si Si Si Si O O Si O O O O O O O Si Si O O Si Si O Si O O O O O O O Hf O O O O O O Hf Hf Hf Hf Hf Hf Hf O O Hf Hf Hf Hf Hf Hf Hf Hf Hf Hf O O O O O Hf O O O Hf O O Hf O O O O O O O O O O O O O Hf O O Hf O O O O O Hf O O O O O O O Al La Al Al O O O O O Al La O O O O La La O", "tags": "00000110011001011111111110001000100000011011111001110100100101001111111022111212111212111222212111111221221221112122111222122212221122221112211211111111111111111111", "positions_angstrom": [[9.438, 1.567, 7.35], [3.667, 6.087, 7.51], [10.252, 8.343, 5.73], [7.912, 2.169, 7.503], [0.241, 3.894, 8.631], [9.631, 0.403, 12.493], [4.688, 5.366, 13.956], [0.986, 3.529, 7.258], [6.335, 0.138, 7.265], [6.717, 5.718, 11.588], [6.372, 10.489, 10.988], [3.45, 8.221, 9.033], [4.907, 9.695, 5.373], [1.479, 2.471, 10.541], [9.073, 8.654, 8.229], [0.52, 7.894, 13.387], [9.794, 7.95, 12.343], [6.377, 2.604, 11.7], [0.919, 5.101, 10.705], [4.413, 2.851, 13.774], [2.735, 0.926, 13.702], [6.246, 7.011, 10.74], [7.56, 2.506, 12.798], [8.986, 9.372, 12.609], [10.151, 4.952, 9.7], [6.342, 1.71, 7.62], [2.511, 9.424, 8.443], [1.383, 8.343, 5.933], [1.972, 1.804, 16.153], [2.467, 2.821, 7.38], [5.47, 8.047, 7.313], [5.261, 2.635, 6.804], [8.032, 4.077, 13.094], [9.355, 0.16, 6.57], [1.267, 4.969, 6.584], [10.402, 2.577, 6.494], [9.43, 6.233, 8.97], [3.481, 10.419, 5.785], [10.253, 1.352, 8.744], [1.874, 10.451, 9.493], [5.351, 6.516, 9.501], [2.72, 5.62, 6.263], [3.49, 4.226, 13.699], [8.915, 4.488, 10.681], [5.839, 1.855, 9.181], [5.426, 7.954, 11.815], [1.425, 3.778, 11.574], [7.583, 8.795, 5.984], [6.082, 9.27, 6.449], [5.712, 1.444, 10.738], [4.153, 1.417, 13.034], [9.056, 7.706, 9.518], [2.229, 6.995, 5.499], [0.188, 0.348, 11.29], [9.071, 9.065, 6.641], [2.196, 9.582, 5.214], [0.402, 3.483, 12.766], [1.453, 8.596, 7.539], [3.56, 4.339, 5.597], [7.559, 7.77, 10.168], [3.37, 10.364, 7.425], [10.102, 8.028, 10.728], [4.518, 7.212, 8.322], [3.714, 2.834, 6.284], [10.112, 0.847, 13.96], [8.969, 6.545, 12.55], [2.52, 0.563, 15.276], [8.224, 5.223, 11.951], [2.895, 4.201, 12.161], [0.812, 1.088, 9.993], [4.178, 1.433, 11.395], [3.457, 1.497, 5.354], [0.25, 9.737, 21.759], [3.755, 1.963, 21.967], [5.586, 5.848, 19.873], [0.231, 8.205, 18.195], [2.097, 7.64, 16.275], [7.254, 0.49, 23.348], [5.663, 2.098, 16.444], [7.249, 9.736, 21.761], [3.733, 6.155, 18.164], [5.512, 3.348, 20.068], [2.034, 3.307, 20.079], [5.501, 6.897, 23.779], [7.305, 4.738, 19.536], [3.753, 0.489, 23.346], [8.982, 1.96, 18.33], [7.296, 9.813, 19.563], [2.086, 7.428, 18.362], [2.002, 8.328, 22.243], [9.002, 3.081, 22.263], [9.0, 4.455, 23.732], [2.003, 1.64, 23.783], [5.034, 7.332, 13.972], [5.502, 8.327, 22.243], [0.086, 9.621, 19.657], [2.058, 2.23, 18.183], [5.478, 2.027, 18.426], [5.51, 7.19, 18.308], [3.781, 4.711, 19.62], [3.958, 9.896, 19.704], [7.251, 5.747, 23.358], [3.751, 5.748, 23.357], [5.468, 8.497, 20.06], [9.001, 6.896, 23.778], [5.5, 9.702, 23.71], [5.147, 7.562, 16.02], [2.0, 4.455, 23.732], [5.503, 3.079, 22.264], [3.324, 8.25, 14.188], [8.902, 4.975, 15.821], [3.63, 0.953, 18.522], [0.251, 5.746, 23.356], [8.568, 1.514, 12.033], [3.75, 4.487, 21.778], [0.253, 0.49, 23.346], [7.04, 8.545, 17.98], [1.27, 9.93, 15.322], [1.698, 5.853, 19.538], [0.251, 4.488, 21.777], [5.501, 4.455, 23.732], [7.252, 4.489, 21.777], [2.08, 8.747, 20.035], [0.252, 1.965, 21.968], [9.005, 9.7, 23.711], [2.001, 6.896, 23.777], [7.225, 0.74, 18.008], [3.752, 7.211, 21.962], [0.251, 7.21, 21.96], [9.002, 8.326, 22.244], [9.089, 5.721, 19.186], [8.999, 3.279, 20.13], [2.004, 3.079, 22.263], [9.003, 1.639, 23.785], [7.251, 7.21, 21.96], [7.254, 1.965, 21.969], [9.026, 0.486, 19.686], [7.37, 3.277, 18.119], [0.146, 4.557, 19.679], [5.505, 1.64, 23.786], [2.003, 9.702, 23.712], [2.294, 4.361, 14.749], [8.897, 8.54, 20.163], [3.747, 9.736, 21.758], [0.922, 0.709, 18.781], [6.831, 5.809, 17.661], [1.609, 8.262, 14.645], [6.78, 4.025, 15.724], [3.69, 8.554, 16.188], [10.026, 0.034, 15.521], [8.91, 9.26, 15.849], [3.806, 8.68, 18.028], [3.81, 3.429, 18.106], [5.628, 0.526, 19.919], [3.805, 10.282, 15.88], [6.105, 9.572, 12.427], [8.81, 7.136, 17.038], [7.351, 2.046, 14.33], [0.247, 3.36, 18.044], [9.558, 1.437, 16.494], [5.29, 0.324, 13.439], [0.159, 3.458, 14.97], [6.687, 0.096, 15.636], [6.522, 8.693, 13.932]]}, "structure_after_r2SCAN": {"cell_angstrom": [10.5, 10.5, 29.0], "elements": "Si O O O O Si O Si O O O O O O O O Si O O O O Si Si O Si Si Si Si O O O O O O O O O Si O O O Si Si O O O Si O Si Si Si Si O O Si O O O O O O O Si Si O O Si Si O Si O O O O O O O Hf O O O O O O Hf Hf Hf Hf Hf Hf Hf O O Hf Hf Hf Hf Hf Hf Hf Hf Hf Hf O O O O O Hf O O O Hf O O Hf O O O O O O O O O O O O O Hf O O Hf O O O O O Hf O O O O O O O Al La Al Al O O O O O Al La O O O O La La O", "tags": "00000110011001011111111110001000100000011011111001110100100101001111111022111212111212111222212111111221221221112122111222122212221122221112211211111111111111111111", "positions_angstrom": [[9.438, 1.567, 7.35], [3.667, 6.087, 7.51], [10.252, 8.343, 5.73], [7.912, 2.169, 7.503], [0.241, 3.894, 8.631], [9.651, 0.28, 12.409], [4.736, 5.078, 13.9], [0.986, 3.529, 7.258], [6.335, 0.138, 7.265], [6.651, 5.625, 11.562], [6.36, 10.347, 10.894], [3.45, 8.221, 9.033], [4.907, 9.695, 5.373], [1.472, 2.444, 10.522], [9.073, 8.654, 8.229], [0.51, 7.629, 13.265], [9.763, 7.819, 12.283], [6.351, 2.447, 11.656], [0.869, 5.078, 10.728], [4.338, 2.6, 13.702], [2.719, 0.614, 13.557], [6.229, 6.907, 10.665], [7.569, 2.352, 12.702], [9.0, 9.259, 12.57], [10.126, 4.936, 9.69], [6.342, 1.71, 7.62], [2.511, 9.424, 8.443], [1.383, 8.343, 5.933], [1.949, 1.45, 16.0], [2.467, 2.821, 7.38], [5.47, 8.047, 7.313], [5.261, 2.635, 6.804], [7.971, 3.936, 13.007], [9.355, 0.16, 6.57], [1.267, 4.969, 6.584], [10.402, 2.577, 6.494], [9.43, 6.233, 8.97], [3.481, 10.419, 5.785], [10.253, 1.352, 8.744], [1.898, 10.458, 9.478], [5.37, 6.412, 9.415], [2.72, 5.62, 6.263], [3.477, 4.008, 13.67], [8.864, 4.424, 10.609], [5.824, 1.817, 9.163], [5.322, 7.826, 11.674], [1.383, 3.733, 11.557], [7.583, 8.795, 5.984], [6.082, 9.27, 6.449], [5.692, 1.305, 10.68], [4.123, 1.181, 12.942], [9.038, 7.691, 9.498], [2.229, 6.995, 5.499], [0.21, 0.251, 11.223], [9.071, 9.065, 6.641], [2.196, 9.582, 5.214], [0.344, 3.405, 12.719], [1.453, 8.596, 7.539], [3.56, 4.339, 5.597], [7.544, 7.702, 10.16], [3.37, 10.364, 7.425], [10.099, 7.972, 10.692], [4.518, 7.212, 8.322], [3.714, 2.834, 6.284], [10.172, 0.681, 13.872], [8.888, 6.443, 12.48], [2.515, 0.22, 15.122], [8.165, 5.106, 11.896], [2.861, 4.116, 12.149], [0.818, 1.066, 9.97], [4.157, 1.257, 11.31], [3.457, 1.497, 5.354], [0.214, 9.27, 21.547], [3.718, 1.496, 21.755], [5.548, 5.409, 19.67], [0.213, 7.752, 17.985], [2.117, 7.281, 16.074], [7.217, 0.024, 23.136], [5.627, 1.716, 16.283], [7.212, 9.269, 21.548], [3.72, 5.737, 17.95], [5.474, 2.902, 19.878], [1.984, 2.857, 19.891], [5.464, 6.43, 23.566], [7.27, 4.309, 19.341], [3.716, 0.022, 23.134], [8.944, 1.526, 18.177], [7.261, 9.369, 19.366], [2.075, 7.003, 18.139], [1.965, 7.861, 22.031], [8.965, 2.614, 22.051], [8.963, 3.988, 23.52], [1.966, 1.174, 23.571], [5.071, 7.044, 13.785], [5.465, 7.86, 22.031], [0.046, 9.165, 19.445], [2.006, 1.802, 18.026], [5.425, 1.592, 18.252], [5.49, 6.77, 18.1], [3.738, 4.292, 19.412], [3.927, 9.446, 19.512], [7.214, 5.28, 23.146], [3.714, 5.281, 23.145], [5.437, 8.044, 19.862], [8.964, 6.429, 23.566], [5.463, 9.235, 23.498], [5.175, 7.233, 15.827], [1.963, 3.988, 23.52], [5.466, 2.612, 22.052], [3.352, 7.929, 14.009], [8.905, 4.668, 15.696], [3.558, 0.531, 18.393], [0.214, 5.28, 23.144], [8.6, 1.399, 11.93], [3.713, 4.02, 21.566], [0.216, 0.024, 23.134], [7.012, 8.132, 17.777], [1.272, 9.592, 15.154], [1.686, 5.4, 19.302], [0.214, 4.021, 21.564], [5.464, 3.988, 23.52], [7.215, 4.022, 21.565], [2.046, 8.296, 19.822], [0.215, 1.498, 21.756], [8.968, 9.233, 23.499], [1.964, 6.43, 23.564], [7.188, 0.328, 17.85], [3.715, 6.744, 21.749], [0.214, 6.743, 21.748], [8.965, 7.859, 22.031], [9.044, 5.287, 19.025], [8.981, 2.83, 19.933], [1.967, 2.612, 22.051], [8.966, 1.172, 23.573], [7.214, 6.743, 21.748], [7.217, 1.498, 21.757], [8.985, 0.026, 19.511], [7.336, 2.857, 17.939], [0.108, 4.143, 19.476], [5.468, 1.173, 23.573], [1.966, 9.235, 23.499], [2.316, 4.128, 14.752], [8.867, 8.084, 19.949], [3.71, 9.269, 21.546], [0.823, 0.285, 18.557], [6.8, 5.388, 17.466], [1.64, 7.94, 14.477], [6.703, 3.692, 15.592], [3.709, 8.203, 16.0], [10.05, -0.291, 15.349], [8.95, 8.916, 15.644], [3.794, 8.267, 17.829], [3.766, 3.007, 17.924], [5.59, 0.071, 19.722], [3.79, 9.935, 15.732], [6.043, 9.388, 12.302], [8.792, 6.764, 16.815], [7.391, 1.826, 14.212], [0.216, 2.964, 17.841], [9.481, 1.053, 16.34], [5.284, 0.118, 13.343], [0.16, 3.18, 14.924], [6.767, -0.216, 15.459], [6.526, 8.449, 13.756]]}, "run_times": ["melt and quench of 2 cells with the learned potential PET-MAD, 64 runs (164 atoms): 2,289 to 4,539 s each on 4 vCPUs (AMD EPYC, Intel Xeon).", "r²SCAN relaxation, 128 runs (164 atoms): 127 to 995 s each on 16 vCPUs (AMD EPYC, Intel Xeon).", "HSE06 single point, 4 runs (164 atoms): 463 to 758 s each on 16 vCPUs (AMD EPYC)."]}